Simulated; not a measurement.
{"formula": "Fe2MnAl", "space_group": "I4mm", "property": "plasma frequency and Fermi velocity", "method": {"name": "r²SCAN", "program": "The DFT code and BoltzTraP2 26.3.1", "known_error": "In our tests on 28 metals, its plasma frequencies missed the measured ones by 13% in the median and were mostly too high, most of all in the magnets Fe and FeSn, at 1.7 and 2.6 times the measured."}, "notes": ["BoltzTraP2 interpolated the bands from 195 irreducible k-points. The sums over the Fermi surface are at 300 K, without spin–orbit coupling. The plasma frequency is Drude's, unscreened. All electrons are taken to have one mean free path λ, which isn't calculated. Correlations that make electrons heavier are left out.", "These are the figures of the magnetic order that is given, and can change much with that order.", "The remaining notes are on the crystal's structure and ground state.", "r²SCAN puts the magnetic metals Cr, Fe and Co too low in energy beside many of their compounds, so one that has been made can seem unstable, most of all where that element is among its competing phases.", "A non-collinear magnetic order, of which none was calculated, may be lower.", "r²SCAN can give a metal moments that are too large, or that the real one lacks, and can choose the wrong order."], "caution": "The crystal's structure or ground state is in some doubt; see the notes after the results.", "structure": {"cell": {"a": 3.622, "c": 7.716}, "sites": [["Fe", "4b", 0, 0.5, 0], ["Mn", "2a", 0, 0, 0.2472], ["Al", "2a", 0, 0, 0.7484]], "relaxed_in": "r²SCAN", "starting_structure": "a calculated one from the Materials Project"}, "values": {"plasma_frequency_eV": 2.34, "rms_fermi_velocity_1e5_m_per_s": 1.91, "resistivity_times_mean_free_path_1e-16_ohm_m2": 18.6, "lowest_plasma_frequency_eV": 1.63, "highest_plasma_frequency_eV": 2.62, "resistivity_times_mean_free_path_along_best_axis_1e-16_ohm_m2": 14.5, "resistivity_times_mean_free_path_along_worst_axis_1e-16_ohm_m2": 42.2}, "ground_state": {"method": "r²SCAN", "program": "dft", "energy_above_hull_meV_per_atom": 80, "magnetic_order": "antiferromagnetic"}, "notes_on_the_results": {"notes": ["The plasma frequency is 2.62 eV in the ab plane and 1.63 along c, with a root mean square of 2.34.", "The resistivity times λ is 14.5 × 10⁻¹⁶ Ω m² in the ab plane and 42.2 along c, with a harmonic mean of 18.6.", "The remaining notes are on the crystal's structure and ground state.", "The crystal's structure is within 0.1 Å of space group I4/mmm.", "The crystal's relaxation began in space group Fm-3m with 4 atoms in the primitive cell, and didn't keep that symmetry.", "Another structure of this formula, one from the Materials Project in space group F-43m, lies 71 meV per atom below the crystal."]}, "run_times": {"this_property": ["r²SCAN single point with band energies, 3 runs (8 atoms, 968 k-points, spin-polarised): from 29 s (bands at 84 k-points) to 69 s (bands at 320 k-points) on 16 vCPUs (AMD EPYC), summing to 2.6 min.", "BoltzTraP2, band interpolation and Boltzmann transport, 2 runs (8 atoms, 12 bands): 6 s (84 irreducible k-points) and 6 s (195 irreducible k-points) on 4 vCPUs (AMD EPYC).", "Together these used 42 vCPU-minutes."]}}